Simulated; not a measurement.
{"formula": "CaMnSiO4", "space_group": "Cmcm", "property": "band gap", "method": {"name": "HSE06, without phonons or spin–orbit coupling", "program": "dft"}, "notes": ["Whether the gap is direct is judged in the zone of the magnetic cell, which is twice as large as the crystal's primitive cell and folds its bands.", "Excitations within a partly filled d shell can absorb light far below this gap.", "The remaining notes are on the crystal's structure and ground state.", "r²SCAN+U can choose the wrong magnetic order, or give one to a crystal that really has none."], "caution": "The crystal's structure or ground state is in some doubt; see the notes after the results.", "structure": {"cell": {"a": 5.907, "b": 9.045, "c": 6.501}, "sites": [["Ca", "4a", 0, 0, 0], ["Mn", "4c", 0, 0.3341, 0.25], ["Si", "4c", 0, 0.642, 0.25], ["O", "8f", 0, 0.2557, 0.5446], ["O", "8g", 0.2182, 0.5272, 0.25]], "relaxed_in": "r²SCAN+U (U = 1.7 eV on Mn)", "starting_structure": "a calculated one from the Alexandria database"}, "values": {"band_gap_eV": 4.41, "gap_type": "indirect", "least_direct_gap_eV": 4.79, "sizes_of_the_largest_moments_within_atomic_spheres_μB": {"Mn": 4.09}}, "ground_state": {"method": "r²SCAN+U", "program": "dft", "energy_above_hull_meV_per_atom": 44, "band_gap_eV": 3.48, "magnetic_order": "antiferromagnetic"}, "notes_on_the_results": {"notes": ["The remaining notes are on the crystal's structure and ground state.", "The crystal lies 44 meV per atom above another structure of this formula, one from the Materials Project in space group Pnma."], "on_the_method": {"known_error": "We have no test on such salts of divalent manganese, and in our tests on ten ionic halides without moments, to which it gave 4 to 6 eV, HSE06 was 1.1 to 2.6 eV narrower than the measured band gap."}}, "run_times": {"this_property": ["HSE06 single point with band energies (28 atoms, 18 k-points, bands at 7 k-points, spin-polarised): 36 s on 16 vCPUs (AMD EPYC)."]}}